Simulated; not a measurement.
{"formula": "AgRhO2", "space_group": "P6_3/mmc", "property": "band gap", "method": {"name": "HSE06, without phonons or spin–orbit coupling, but for the values that name the coupling", "program": "dft", "known_error": "In our tests on 13 compounds of Ru, Rh or Os without moments, to which it gave under 2.3 eV, HSE06's gap was always wider than the measured one, by 0.35 eV on average."}, "notes": ["HSE06's band edges were sought on its k-mesh, at points where the ground state's bands lie at or near their edges, and where its own levels pointed to a narrower gap. So a place that symmetry doesn't fix is usually taken from those bands, and is only rough.", "Coordinates of k are in the reciprocal axes of the conventional cell."], "values": {"band_gap_eV": 2.15, "gap_type": "indirect", "valence_top_at": "H", "conduction_bottom_at": "near k = (0.31, 0, 0)", "least_direct_gap_eV": 2.46, "least_direct_gap_at": "near k = (0.29, 0, 0)", "band_gap_with_spin_orbit_eV": 2.11}, "measured": ["Measured on AgRhO2 (R-3m): optical gap 1.7 eV (the onset of absorption, at an unstated temperature, by diffuse reflectance, on a powder in KBr)."], "structure": {"cell": {"a": 3.075, "c": 12.457}, "sites": [["Ag", "2c", "1/3", "2/3", 0.25], ["Rh", "2a", 0, 0, 0], ["O", "4f", "1/3", "2/3", 0.0811]], "relaxed_in": "r²SCAN", "starting_structure": "a calculated one from the Alexandria database"}, "ground_state": {"method": "r²SCAN", "program": "dft", "energy_above_hull_meV_per_atom": 0, "band_gap_eV": 0.89, "magnetic_order": "none"}, "notes_on_the_results": {"notes": ["The gap with spin–orbit coupling is HSE06's, less the 0.04 eV that the coupling takes from the gap in r²SCAN on this structure."]}, "run_times": {"this_property": ["HSE06 single point with band energies (8 atoms, 243 k-points, bands at 7 k-points): 14 s on 16 vCPUs (AMD EPYC).", "r²SCAN+SOC single point with band energies (8 atoms, 243 k-points, with a search for the band edges over many further k-points): 8 s on 16 vCPUs (AMD EPYC).", "Together these used 5.9 vCPU-minutes.", "Of these, the runs added for a study of the band edges with spin–orbit coupling (methods run: r²SCAN+SOC) used 2.1 vCPU-minutes.", "A calculation may also rest on runs that weren't added for it."]}}